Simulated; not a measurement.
{"formula": "Ca2La2Rh", "space_group": "P4/mmm", "property": "optical response and colour of a metal", "method": {"name": "r²SCAN", "program": "dft", "known_error": "In our tests on 21 metals, its reflectance near 633 nm missed the measured one by 4 percentage points in the median, but by 19 to 28 in copper, TiN and AuAl₂, and in an earlier test by 38 in VN."}, "notes": ["The spectrum is that of independent particles, without local fields or spin–orbit coupling. The free electrons' damping isn't calculated, but taken as 0.1 eV. The transitions between bands are smeared by 0.1 eV, and their lifetimes, which would smooth peaks and dips, are left out.", "A reflectance is a flat surface's at normal incidence, and the colour is that of its mirror reflection in daylight. They and ε are means over polarisations. The film is free-standing and has that mean ε, and the sunlight is AM1.5G. The sphere is far smaller than the wavelength, and a value for a range is a mean over photon energy.", "r²SCAN misplaces the f levels of La, so the transitions from or to them are unreliable.", "The lowest plasmon is taken as the first energy at which ε₁ rises through zero with an ε₂ under 2, or under 5 if that zero is sharp. The strongest peak of energy loss can lie far higher. Over 8 eV ε₁ often grazes zero, so the plasmon can be many eV wide, and another zero could have counted. Its energy hasn't been tested against measurement."], "structure": {"cell": {"a": 5.569, "c": 5.934}, "sites": [["Ca", "1a", 0, 0, 0], ["Ca", "1c", 0.5, 0.5, 0], ["La", "2e", 0, 0.5, 0.5], ["Rh", "1b", 0, 0, 0.5]], "relaxed_in": "r²SCAN", "starting_structure": "a calculated one from the Alexandria database"}, "values": {"unscreened_plasma_energy_of_free_electrons_eV": 2.83, "least_unscreened_plasma_energy_over_polarisations_eV": 2.7, "polarisation_of_plasmon_and_onset": "none, as they are those of the mean ε", "lowest_plasmon_eV": 9.87, "interband_onset_eV": null, "reflectance_percent": {"450 nm": 46, "550 nm": 54, "633 nm": 62, "650 nm": 61}, "permittivity_at_633_nm": {"ε1": -6.4, "ε2": 15}, "interband_ε2": {"0.5 eV": 52, "0.75 eV": 41, "1 eV": 27, "1.25 eV": 22, "1.5 eV": 19, "2 eV": 14, "3 eV": 8.1, "5 eV": 3.7}, "plasmonic_quality_−ε1/ε2_at_633_nm": 0.42, "colour_CIELAB": {"L*": 79, "a*": 3, "b*": 9, "C*": 10}, "sunlight_absorbed_by_an_opaque_piece_percent": 42, "daylight_through_a_10_nm_film_percent": 38, "width_of_hyperbolic_range_eV": 0.0, "absorption_of_a_small_sphere_in_water_um2_per_um3": {"400 to 700 nm": 30, "700 to 1350 nm": 6.7}, "mean_interband_ε2_from_800_to_2500_nm": 31}, "ground_state": {"method": "r²SCAN", "program": "dft", "energy_above_hull_meV_per_atom": 40, "magnetic_order": "none"}, "notes_on_the_results": {"notes": ["The free electrons' plasma energy is 2.83 eV (2.9 across c and 2.7 along c). With the transitions between bands, the lowest plasmon lies at 9.87 eV, where the mean ε₁ rises through zero and ε₂, with the free electrons' part, is 0.39. By axis, the lowest plasmons are: none under 8 eV (a zero at 0.52 eV is too damped) across c and 4.77 eV (a zero at 3.50 eV is too damped) along c.", "The mean ε₂ of the transitions between bands is already over 1 at 0.3 eV, the lowest energy that is looked at, so no onset is given. A clear window, in which it stays under 1 just above the plasmon, is looked for only where the plasmon lies under 5 eV.", "At 633 nm, depending on the polarisation, it reflects 60% across c and 66% along c, a contrast of 6 points.", "Between 0.5 and 5 eV, a small sphere of it in water absorbs with its most prominent peak at 4.68 eV, where its cross-section for each volume is 112 μm² per μm³ and ε is −2.8 + 3.8i for the polarisation that absorbs most. The sphere's plasmon needs ε₁ near −3.5 and a small ε₂.", "From 4.78 eV to 6.11 eV, ε₁ is negative for one polarisation and positive for another, and that is the widest of several such stretches. But to count as hyperbolic it has to be larger in size than ε₂ in both, and no such range is 0.05 eV wide. Within that stretch it comes nearest at 5.96 eV, where ε is −2.6 + 3.1i across c and 1.2 + 3.3i along c."]}, "run_times": {"this_property": ["r²SCAN single point with independent-particle optics (5 atoms, 320 k-points, 80-point k-mesh for the optics, 119 bands, k·p interpolation between the k-points): 51 s on 4 vCPUs (AMD EPYC)."]}}